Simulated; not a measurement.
{"formula": "Ca2Bi2O5", "space_group": "P2_1/c", "property": "vacancy", "of": {"defect": "Ca vacancy", "charge": 0}, "method": {"name": "r²SCAN supercell, relaxed in a fixed cell", "program": "dft", "known_error": "In 25 pure metals the vacancy's energy was 0.3 eV from the measured one on average and up to 1.1 eV off, and five vacancies other than O's in compounds with a gap were 0.2 to 1.1 eV too low; no alloy or metallic compound was checked, and of magnetic compounds only two oxides, whose O vacancies were 0.3 and 0.9 eV too high."}, "notes": ["Only the neutral defect was calculated, though in a crystal with a gap a charged one may cost less.", "The values leave out spin–orbit coupling.", "The remaining notes are on the crystal's structure and ground state.", "With spin–orbit coupling a gap in r²SCAN is usually too narrow, so it needn't be nearer the real one than the gap without."], "values": {"formation_energy_with_its_atom_put_in_its_element_eV": null, "element_as": null, "change_of_net_moment_muB": null}, "structure": {"cell": {"a": 7.034, "b": 6.665, "c": 6.243, "beta": 104.15}, "sites": [["Ca", "4e", 0.3892, 0.0811, 0.2093], ["Bi", "4e", 0.1235, 0.6187, 0.2297], ["O", "2a", 0, 0, 0], ["O", "4e", 0.3104, 0.6779, 0.9396], ["O", "4e", 0.3339, 0.1041, 0.8197]], "relaxed_in": "r²SCAN", "starting_structure": "a guess, made by putting other elements into another crystal's structure, and relaxing or resizing it with learned potentials"}, "ground_state": {"method": "r²SCAN", "program": "dft", "energy_above_hull_meV_per_atom": 51, "magnetic_order": "none"}, "notes_on_the_results": {"notes": ["Its energy isn't settled. Of the 42 atoms over 5.0 Å away, it moves 1 by more than the 0.5 Å that is allowed. The largest such move is O's 0.79 Å, so the supercell may be too small for it, or the crystal unstable. In a supercell of 72 atoms that repeats every 10.6 Å, the calculation gave 7.57 eV for the vacancy, against fcc Ca (space group Fm-3m). A lone vacancy's energy in this crystal may be very different, so nothing here counts as a value. A learned potential (PET-OMat) gave DFT its first guess. Four further starting structures for DFT had a new bond between two of the vacancy's anions. Those gave no clearly lower form.", "The remaining notes are on the crystal's structure and ground state.", "Another structure of this formula, one from the Materials Project in space group P-1, lies 44 meV per atom below the crystal.", "Without spin–orbit coupling, a wide gap in r²SCAN of an oxide of Bi is typically within about 10% of the measured edge of absorption."]}, "run_times": {"this_property": ["The learned potential PET-OMat, relaxations of a supercell with a vacancy (71 atoms, 1 defect position): 65 s on 16 vCPUs (Intel Xeon).", "r²SCAN relaxation in a fixed cell, 7 runs (9 k-points): from 85 s (71 atoms, 10 steps) to 4.5 min (71 atoms, 21 steps) on 16 vCPUs (Intel Xeon), summing to 17 min.", "r²SCAN single point, 15 runs: from 28 s (71 atoms, 18 k-points) to 1.7 min (71 atoms, 9 k-points, spin-polarised) on 16 vCPUs, summing to 18 min.", "r²SCAN single point, 2 runs (18 atoms): 39 s (72 k-points) and 39 s (36 k-points) on 4 vCPUs (Intel Xeon).", "Together these used 9.6 vCPU-hours.", "Its runs, timed or not, include those on the perfect crystal, but not any shared ones behind its element's energy."]}}